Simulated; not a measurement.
{"formula": "Ca2ZnN2", "space_group": "I4/mmm", "property": "lattice thermal conductivity", "of": {"temperature_K": 300}, "method": {"name": "the phonons' Boltzmann equation with three-phonon, four-phonon and isotope scattering, and wave-like tunnelling between branches, on forces from r²SCAN", "program": "The DFT code, phono3py 4.13 and FourPhonon 1.3, with our own scripts for the force constants", "known_error": "In our test of r²SCAN near 300 K on 44 crystals that are bonded in three dimensions, it lay typically 13% above single crystals' measured values and 50% above polycrystals', and one in ten was off by a factor of 2."}, "notes": ["The crystal is taken as perfectly ordered, and any mixing of its elements on one kind of site, as in a solid solution, would usually lower the conductivity, and greatly if their masses differ widely.", "The conductivity is a mean over directions, for the perfect lattice as it is at 0 K, whether or not that survives to this temperature.", "The force constants were fitted to the forces in 102 randomly displaced supercells, with Born charges found by perturbation theory with r²SCAN.", "The strongest bonds set the cubic forces' share, which says little of a loosely held atom.", "The carriers' medians are weighted by the heat that each mode carries, and that of the free path needn't be the product of the other two. These medians follow whichever modes still carry the heat, so more scattering can raise them.", "Branches are counted from the lowest at each wavevector.", "The phonons' mesh has 2,890 wavevectors, and a listed mode's share of the heat is that of all its equivalent wavevectors together. The modes nearest Γ also stand for the longer waves that the mesh misses, so their shares, and those of the lowest frequencies, depend on the mesh.", "Tunnelling between branches is in the conductivity, and is left out of the shares of the heat and of the medians.", "The grains' walls are taken to scatter every phonon. The values by axis within one grain have the bulk crystal's tunnelling.", "Wavevectors q are in the reciprocal axes of the conventional cell."], "structure": {"cell": {"a": 3.571, "c": 12.503}, "sites": [["Ca", "4e", 0, 0, 0.3369], ["Zn", "2a", 0, 0, 0], ["N", "4e", 0, 0, 0.1456]], "relaxed_in": "r²SCAN", "starting_structure": "a measured one from the Crystallography Open Database"}, "values": {"conductivity_W_per_m_K": 12, "conductivity_by_axis_W_per_m_K": {"a": 11, "b": 11, "c": 15}, "isotopically_pure_conductivity_W_per_m_K": 13, "conductivity_in_100_nm_grains_W_per_m_K": 8.1, "conductivity_by_axis_within_one_100_nm_grain_W_per_m_K": {"a": 6.9, "b": 6.9, "c": 10}, "frequency_below_which_heat_is_carried_in_100_nm_grains_cm-1": {"50%": 130, "90%": 280}, "percent_of_heat_by_the_lowest_three_branches_in_100_nm_grains": 64, "lattice_thermal_diffusivity_mm2_per_s": 5.6, "isochoric_heat_capacity_MJ_per_m3_K": 2.16, "heat_carriers": {"median_free_path_nm": 29, "median_speed_km_per_s": 3.3, "median_lifetime_ps": 8.1, "percent_of_heat_capacity_that_carries_half_the_heat": 2.5}, "frequency_below_which_heat_is_carried_cm-1": {"50%": 101, "90%": 238}, "percent_of_heat_by_frequency_cm-1": {"0 to 50": 24, "50 to 100": 26, "100 to 150": 24, "150 to 200": 13, "200 to 250": 4, "250 to 300": 4, "300 to 350": 2, "over 350": 3}, "percent_of_heat_by_branch": {"1": 26, "2": 18, "3": 29, "4": 6, "5": 6, "6": 2, "7 to 15": 13}, "modes_that_carry_the_most_heat": [{"branch": 1, "at": "q = (1/17, 1/17, 1/5)", "equivalent_wavevectors": 8, "frequency_cm-1": 36, "speed_km_per_s": 3.9, "lifetime_ps": 130, "percent_of_heat": 3.6}, {"branch": 3, "at": "q = (1/17, 0, 1/5)", "equivalent_wavevectors": 8, "frequency_cm-1": 50, "speed_km_per_s": 6.9, "lifetime_ps": 36, "percent_of_heat": 3.3}, {"branch": 2, "at": "q = (1/17, 1/17, 0)", "equivalent_wavevectors": 4, "frequency_cm-1": 32, "speed_km_per_s": 4.0, "lifetime_ps": 200, "percent_of_heat": 3.2}, {"branch": 3, "at": "q = (1/17, 0, 0)", "equivalent_wavevectors": 4, "frequency_cm-1": 36, "speed_km_per_s": 6.4, "lifetime_ps": 57, "percent_of_heat": 2.7}, {"branch": 1, "at": "q = (1/17, 0, 0)", "equivalent_wavevectors": 4, "frequency_cm-1": 16, "speed_km_per_s": 3.0, "lifetime_ps": 200, "percent_of_heat": 2.0}, {"branch": 1, "at": "q = (1/17, 1/17, 2/5)", "equivalent_wavevectors": 8, "frequency_cm-1": 45, "speed_km_per_s": 3.8, "lifetime_ps": 57, "percent_of_heat": 1.2}, {"branch": 3, "at": "q = (0, 0, 1/5)", "equivalent_wavevectors": 2, "frequency_cm-1": 43, "speed_km_per_s": 8.1, "lifetime_ps": 33, "percent_of_heat": 1.2}, {"branch": 2, "at": "q = (1/17, 0, 1/5)", "equivalent_wavevectors": 8, "frequency_cm-1": 34, "speed_km_per_s": 4.5, "lifetime_ps": 28, "percent_of_heat": 1.1}], "heat_capacity_weighted_anharmonic_linewidth_percent_of_frequency": 1.4, "cubic_forces_at_classical_thermal_displacements_percent_of_harmonic": 17, "four_phonon_percent_of_heat_carrying_phonons_scattering": 6, "tunnelling_percent_of_conductivity": 2}, "ground_state": {"method": "r²SCAN", "program": "dft", "energy_above_hull_meV_per_atom": 0, "magnetic_order": "none"}, "notes_on_the_results": {"notes": ["The conductivity would be 7% higher without four-phonon scattering, and 2% lower in the relaxation-time approximation.", "Our own correction for the longest sound waves, which phono3py's mesh samples poorly, gives 8% of the conductivity.", "By the fitted force constants, the lowest optical mode at Γ is 163 cm⁻¹, moving the atoms mostly perpendicular to c, with 57% of its kinetic energy on Zn and 42% on Ca; and the lowest mode of the waves that double the cell, at the zone-boundary point q = (0, 0, 1), is 68 cm⁻¹, moving the atoms mostly perpendicular to c, with 72% of its kinetic energy on Ca and 28% on N.", "A separate calculation of its harmonic spectrum, by frozen waves, found no imaginary mode at its own wavevectors.", "The remaining notes are on the crystal's structure and ground state.", "At its size, the gap in r²SCAN is typically 20 to 40% too narrow, by our tests, and can be under half the real one."]}, "run_times": {"this_property": ["Drawing of randomly displaced supercells: 1 s on 4 vCPUs (AMD EPYC).", "r²SCAN single point, 102 runs: from 7 s (25 atoms, 2×2×2 k-mesh) to 25 s (30 atoms, 16 k-points) on 4 vCPUs (AMD EPYC), summing to 26 min.", "r²SCAN single point, 4 runs (30 atoms, 36 k-points): 11 to 16 s each on 16 vCPUs (AMD EPYC), summing to 53 s.", "r²SCAN DFPT permittivity and Born charges with their ground state (5 atoms, 288 k-points, further k-points of its own for the field's response): 21 s on 4 vCPUs (AMD EPYC).", "phono3py and FourPhonon, phonon Boltzmann transport with three-phonon scattering and randomly sampled four-phonon processes, after a fit of force constants to given forces (5 atoms, 2,890 three-phonon q-points): 3.8 min on 16 vCPUs (AMD EPYC).", "Together these used 3.0 vCPU-hours."]}}